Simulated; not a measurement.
{"formula": "V2O(BO3)", "space_group": "P2_1/c", "property": "relaxed structure and formation energy", "method": {"name": "r²SCAN+U (U = 1 eV on V)", "program": "dft", "known_error": "On oxides and halides with a U in our tests, it missed measured formation enthalpies by 0.03 eV per atom and volumes by 1% on average. Its competing phases and elements may have used any of our builds. Put on one zero, their energies agreed within 0.13 meV per atom in nine of ten, but about one magnetic run in fifty ended in another state."}, "notes": ["A learned potential took the relaxation's first steps, and DFT finished it. No distortion of lower symmetry was looked for, except any that an order of spins or orbitals brings, so the crystal may be unstable against one.", "The hull is built from a list of measured and predicted phases of these elements, in the same method. Most of those were relaxed by a learned potential and then loosely by DFT, which in a few left the potential's cell as it was.", "The energies of the metals with a U, and of O₂, F₂ and Cl₂, each have a shift that is fitted to measured formation enthalpies.", "The states at the Fermi level are averaged over about 0.1 eV.", "A label such as V1 counts that element's sites, in the structure's order.", "The formation energy is relative to V's fitted energy, α-rhombohedral B and O₂'s fitted energy.", "r²SCAN+U can choose the wrong magnetic order, or give one to a crystal that really has none.", "With a U, an order of the d orbitals can distort a crystal far more than it really does."], "caution": "Some of these results are doubtful; see the notes after them.", "values": {"formation_energy_eV_per_atom": -2.524, "energy_above_hull_meV_per_atom": 7, "band_gap_eV": 0.0, "states_at_fermi_level_per_eV_per_atom": 0.36, "unenhanced_sommerfeld_coefficient_mJ_per_K2_per_mol_of_atoms": 0.84, "density_g_per_cm3": 4.29, "volume_Å3_per_atom": 9.78, "magnetic_order": "antiferromagnetic", "kind_of_order_is_decided_in_this_method": true, "net_moment_μB_per_formula_unit": 0.0, "dimensions_of_bonding": 3, "is_polar": false, "nearest_neighbours_Å": {"B–O": 1.35, "V–O": 1.98}, "neighbours": {"V1 and V2": "6 O at 1.98 to 2.15 Å [VO₆ octahedron, angles 83 to 99°]", "B": "3 O (1 at 1.35 and 2 at 1.39 Å)", "O1": "4 V (1 at 1.98, 2 at 2.00 and 1 at 2.08 Å)", "O2 and O4": "1 B at 1.39 Å and 3 V at 2.13 to 2.15 Å", "O3": "1 B at 1.35 Å and 2 V at 2.03 and 2.07 Å"}, "shortest_distances_of_other_pairs_Å": {"V–V": 2.85}, "lowest_mixture_of_other_formulas": [{"formula": "V3O2(BO3)", "space_group": "Pbam", "share_of_atoms": 0.643, "formation_energy_eV_per_atom": -2.472, "structure_is_from": "the Materials Project"}, {"formula": "VBO3", "space_group": "R-3c", "share_of_atoms": 0.357, "formation_energy_eV_per_atom": -2.639, "structure_is_from": "the Materials Project"}], "energy_above_that_mixture_meV_per_atom": 7}, "structure": {"cell": {"a": 3.115, "b": 9.201, "c": 10.014, "beta": 107.44}, "sites": [["V", "4e", 0.0449, 0.113, 0.3051], ["V", "4e", 0.3272, 0.6172, 0.5618], ["B", "4e", 0.3734, 0.1606, 0.624], ["O", "4e", 0.1309, 0.5121, 0.3781], ["O", "4e", 0.2275, 0.2344, 0.4977], ["O", "4e", 0.3985, 0.0143, 0.628], ["O", "4e", 0.4949, 0.2391, 0.7489]], "relaxed_in": "r²SCAN+U (U = 1 eV on V)", "before_relaxation": {"source": "a calculated one from the Open Quantum Materials Database", "space_group": "Pnma", "cell": {"a": 9.277, "b": 3.17, "c": 9.532}, "sites": [["V", "4c", 0.1107, 0.25, 0.1932], ["V", "4c", 0.1185, 0.25, 0.5611], ["B", "4c", 0.1619, 0.25, 0.8745], ["O", "4c", 0.006, 0.25, 0.3801], ["O", "4c", 0.0165, 0.25, 0.8734], ["O", "4c", 0.2379, 0.25, 0.0009], ["O", "4c", 0.2397, 0.25, 0.7485]]}}, "notes_on_the_results": {"notes": ["The crystal's relaxation began in space group Pnma with 28 atoms in the primitive cell, and didn't keep that symmetry.", "Through its 6 O, V1 shares edges with 4 V, and corners with 3 V (V–O–V 121 to 123°) and 5 B. Through its 6 O, V2 shares edges with 6 V, and corners with 3 V (V–O–V 121 to 123°) and 3 B. Through its 3 O, B shares corners with 8 V.", "No other structure of this formula was found to lie lower.", "Occupations of the d shells' natural orbitals, out of 1 for each spin, with U = 1 eV on V: V1, majority 0.99, 0.98, 0.60, 0.20, 0.17 and minority 0.17, 0.15, 0.06, 0.05, 0.04; V2, majority 0.98 × 2, 0.52, 0.23, 0.18 and minority 0.18, 0.16, 0.07, 0.06, 0.05.", "The electrons with a U may settle in several states, and this is the lowest that a search found in this cell. The orbitals with a U have less symmetry than the starting structure, and the atoms were free to follow.", "Its Fermi level lies about 0.1 eV above a gap of about 0.3 eV, with 4 electrons between them for every 56 atoms, and about 0.6 eV below a gap of about 1.6 eV, with 8 holes between them for every 56 atoms.", "The crystal comes out as a metal with its U, which suits insulators: a U favours moments, and an order of charges or orbitals that would open a gap can be missed."]}, "run_times": {"relaxation_and_ground_state": ["The learned potential PET-OMat, first guess at the structure, which DFT may not use (28 atoms): 9 s on 4 vCPUs (Intel Xeon).", "r²SCAN+U single point, 4 runs (28 atoms, 32 k-points, spin-polarised): 28 to 43 s each on 4 vCPUs (AMD EPYC), summing to 2.3 min.", "r²SCAN+U single point, 70 runs: from 8 s (56 atoms, 12 k-points, spin-polarised, light settings) to 4.9 min (28 atoms, 108 k-points, spin-polarised, light settings) on 16 vCPUs, summing to 71 min.", "r²SCAN+U search for the lowest filling of the orbitals, 3 runs (spin-polarised, light settings): from 82 s to 11 min (both of those: 28 atoms, 12 k-points) on 4 vCPUs (AMD EPYC), summing to 15 min.", "r²SCAN+U relaxation, 11 runs (spin-polarised): from 43 s (28 atoms, 144 k-points, 4 steps) to 4.4 min (28 atoms, 144 k-points, 10 steps) on 16 vCPUs (AMD EPYC), summing to 30 min.", "r²SCAN+U single point, 3 runs (spin-polarised): from 2.0 min (56 atoms, 48 k-points, light settings) to 7.7 min (28 atoms, 108 k-points, light settings) on 16 vCPUs (AMD EPYC), summing to 16 min.", "r²SCAN+U single point with band energies (56 atoms, 162 k-points, bands at 159 k-points, spin-polarised): 3.9 min on 16 vCPUs (AMD EPYC).", "Together these used 33 vCPU-hours."]}}